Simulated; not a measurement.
{"formula": "Mn3Cr3W2O16", "space_group": "P1", "property": "orbital make-up of the electronic states", "method": {"name": "r²SCAN+U (U = 1.7 eV on Mn, 1 eV on Cr and 3 eV on W), with Löwdin's projections of the states", "program": "our DFT code", "known_error": "In our tests on eleven compounds of Cr to Ni, VASP's U, which acts on other orbitals than our DFT code's, gave the d states 1 to 9 points more of the valence edge, in one made the lowest empty state another band's, and moved the d states' centre up by up to 0.4 eV and the anion's p down by up to 0.6 in the five where those were compared, while another choice of orbitals often changes a share by 10 to 60% of itself."}, "notes": ["Our DFT code projects the states on free atoms' orbitals, made orthogonal by Löwdin's method, and our own script averages over energy, so counts and shares are approximate.", "A shell's centre is the mean energy of the middle 80% of its filled states, over all its element's atoms, and its marks are the means around their 10% and 90% points. Its count includes its share of the bonds, so a formally empty shell has one too.", "What a shell has below the lowest energy that is counted, as in the 2s bands of N, O and F, is left out, so its count can be short.", "Energies are from the valence-band top, and states are counted down to −12 eV. A shell may have gaps between its marks, so its centre is a mean and needn't be a level. Weight in a distant band can pull a mark far out, and the centre too.", "The U lowers the filled states of the shell that it acts on and raises the empty ones, so these figures depend on its size.", "The shares of the highest filled and the lowest empty state are means over any states that are degenerate with them. Those within 0.3 eV can differ, since a flatter band nearby can outweigh that state.", "The rest of the states lies in shells that aren't named, such as most elements' outer s, or in no orbital, as between the atoms. Most metals' empty p shells aren't projected on, so their neighbours' counts and shares take in part of that weight.", "These states are calculated without spin–orbit coupling, which would split W 5d.", "The remaining notes are on the crystal's structure and ground state.", "In our tests on oxides, the gap in r²SCAN with a U missed measured ones by 0.5 eV on average, and was about as often too wide as too narrow.", "r²SCAN+U can choose the wrong magnetic order, or give one to a crystal that really has none."], "caution": "The crystal's structure or ground state is in some doubt; see the notes after the results.", "values": {"filled_shells": {"Mn 3d": {"electrons_per_atom": 4.8, "centre_eV": -4.74, "lower_mark_eV": -7.0, "upper_mark_eV": -2.2}, "Cr 3d": {"electrons_per_atom": 4.1, "centre_eV": -2.72, "lower_mark_eV": -6.1, "upper_mark_eV": -0.7}, "W 5d": {"electrons_per_atom": 2.9, "centre_eV": -6.03, "lower_mark_eV": -7.3, "upper_mark_eV": -3.1}, "O 2p": {"electrons_per_atom": 4.9, "centre_eV": -4.19, "lower_mark_eV": -6.8, "upper_mark_eV": -2.0}}, "shares_within_0.3_eV_of_the_valence_band_top_percent": {"O 2p": 47, "Cr 3d": 41, "Mn 3d": 7, "W 5d": 1, "the rest": 4}, "shares_within_0.3_eV_of_the_conduction_band_bottom_percent": {"O 2p": 40, "Mn 3d": 38, "W 5d": 13, "Cr 3d": 4, "the rest": 6}, "shares_of_the_highest_filled_state_percent": {"Cr 3d": 48, "O 2p": 47, "Mn 3d": 1, "the rest": 4}, "shares_of_the_lowest_empty_state_percent": {"Mn 3d": 39, "O 2p": 38, "W 5d": 10, "Cr 3d": 6, "the rest": 7}, "other_spins_edge_below_the_valence_band_top_eV": 1.64, "other_spins_edge_above_the_conduction_band_bottom_eV": 0.77, "top_and_bottom_have_opposite_spins": false}, "structure": {"cell": {"a": 5.834, "b": 5.835, "c": 9.056, "alpha": 89.97, "beta": 91.02, "gamma": 119.3}, "sites": [["Mn", "1a", 0, 0, 0], ["Mn", "1a", 0.1641, 0.328, 0.5003], ["Mn", "1a", 0.6606, 0.8308, 0.4928], ["Cr", "1a", 0.4874, 0.9975, -0.0012], ["Cr", "1a", 0.6552, 0.3315, 0.4991], ["Cr", "1a", 0.9924, 0.5002, 0.9955], ["W", "1a", 0.1593, 0.821, 0.2776], ["W", "1a", 0.4894, 0.5019, 0.78], ["O", "1a", -0.0034, 0.51, 0.383], ["O", "1a", 0.0236, 1.0067, 0.3755], ["O", "1a", 0.15, 0.835, 0.8929], ["O", "1a", 0.1718, 0.3289, 0.885], ["O", "1a", 0.2983, 0.1203, 0.1232], ["O", "1a", 0.3028, 0.69, 0.1281], ["O", "1a", 0.308, 0.6072, 0.6344], ["O", "1a", 0.3414, 0.2031, 0.6205], ["O", "1a", 0.4814, -0.0065, 0.3777], ["O", "1a", 0.4793, 0.4995, 0.3961], ["O", "1a", 0.6428, 0.3299, 0.8785], ["O", "1a", 0.6497, 0.8168, 0.8812], ["O", "1a", 0.7666, 0.6348, 0.6318], ["O", "1a", 0.8337, 0.1575, 0.5906], ["O", "1a", 0.833, 0.1636, 0.0936], ["O", "1a", 0.8727, 0.6979, 0.1235]], "relaxed_in": "r²SCAN+U (U = 1.7 eV on Mn, 1 eV on Cr and 3 eV on W)", "starting_structure": "a calculated one from the Materials Project"}, "ground_state": {"method": "r²SCAN+U", "program": "our DFT code", "energy_above_hull_meV_per_atom": 100, "magnetic_order": "ferromagnetic", "kind_of_order_is_decided_in_this_method": false}, "notes_on_the_results": {"notes": ["The remaining notes are on the crystal's structure and ground state.", "The magnetic order is undecided, since the lowest states are too close to rank with confidence.", "The gap depends on the order: in r²SCAN+U and on the same k-points, another state, with opposed spins and no net moment, has a gap that is 0.37 eV wider.", "The electrons with a U may settle in several states, and this is the lowest that a search found in this cell."]}, "run_times": {"this_property": ["Our DFT code, r²SCAN+U single point with density of states (24 atoms, 144 k-points, 726-point k-mesh for the density of states, spin-polarised): 6.7 min on 16 vCPUs (AMD EPYC)."]}}